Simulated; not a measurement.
{"step": "cyclo[C(CH2CH2)CH(O)CHCHCHCH]* → cyclo[C(CHCH2)CH(O)CHCHCHCH]* + H*", "face": "Ru(10-15)", "about": "Part of a network of reactions for the thermal atomic layer deposition of Ru on itself. The slab was cut from the crystal at rev-vdW-DF2's lattice (a = 2.711, c = 4.276 Å), and is 7.2 Å thick, with its lowest 50% of atoms held. It has narrow (0001) terraces, between steps of both close-packed sorts. In rev-vdW-DF2's tests of this slab with Cl, CO and an adatom, a finer k-mesh than the energies' moved an energy of adsorption by up to 0.01 eV (0.6%), a wider cell (where the site was the same) by 0.01 eV (0.6%), and more held layers by 0.13 eV (7.0%), where the percentages are of those energies' mean size.", "method": "Plane-wave PAW DFT in our DFT code. rev-vdW-DF2 made the structures and vibrations, from starts that learned potentials proposed, and r²SCAN+rVV10, optB88-vdW and RPBE are single points on those structures. optB88-vdW is close kin to rev-vdW-DF2, so their agreement shows little, and RPBE has no dispersion, so it binds large fragments too weakly. A star marks what is adsorbed. Each fragment is alone in its cell on a clean face, where a film that grows is crowded and rough. Energies are electronic, with no zero-point energy unless they say so. The slab is Ru80, with its lowest 40 atoms held, in a cell of 1.35 nm² by 25 Å, with a dipole correction. Its k-mesh is 2×2 shifted for structures and 3×3 for energies, which are extrapolated from a Gaussian smearing of 0.2 eV. Each energy had a search for lower electronic states. rev-vdW-DF2's also tested for a magnet, and the other methods have spin only where it found one. Wavenumbers are with the slab held still, so by the reduced mass the stretch of a bond to one of its atoms is too low, by up to about half where that atom is much the lighter. Reactants and products are each at their lowest found, and apart, from runs that aren't among those timed here. Atoms count as bonded within 1.22 times the sum of their covalent radii plus 0.1 Å, and hollows of different stacking aren't told apart.", "search": "The learned potential PET-MAD began 18 scans and 40 guesses with the bonds half made, and refined the lowest, which it also tried at 24 other places. Another learned potential climbed from 32 copies of the lowest tops. DFT tried 1 of the lowest paths, and a lower one may exist. Moves between sites and conformers are taken to be faster than the step. One calculator jumped between all these structures, which is the likely cause of any warning on its trajectory's energy.", "known_errors": ["Against 15 barriers of small molecules on Ru, Rh, Ir and NiAl, derived from measurements (three are those of functionals that match molecular beams, one of them RPBE), the mean absolute error was 0.41 eV (46% of the mean size) in rev-vdW-DF2, 0.50 (55%) in r²SCAN+rVV10, 0.35 (39%) in optB88-vdW and 0.16 (18%) in RPBE. On average rev-vdW-DF2 put the 7 from the gas 0.56 eV (77%) too low, the 5 splittings on the surface 0.29 eV (31%) too low and the 3 recombinations 0.28 eV (22%) too high. In rev-vdW-DF2, 29 differences between them of over 0.2 eV (0.87 on average) were 58% off, and 86% had the right sign. So rev-vdW-DF2 missed our pass mark (0.2 eV and 25%, with differences under 50% off and 85% right in sign). RPBE met it. Trends between faces are barely tested. No measured case had a halogen, a precursor or a large ligand, or was on Mo or a silicide.", "A random 162 steps were searched again on PET-MAD alone, about three times as hard and from another seed. In rev-vdW-DF2 its top was over 0.1 eV lower (about 14% of a typical barrier) in 24, and that much higher in 11. Only 10 of the lower ones were converged saddles that lead to the products, and those were at most 0.5 eV lower.", "As a test of the program alone, VASP made r²SCAN+rVV10 single points on the same structures for 1099 steps of smaller fragments without spin. Its barriers differed from our DFT code's by a mean 0.004 eV (0.6% of their mean size), and by at most 0.03."], "outcome": "The top is a saddle that was converged on DFT's forces, with a negative curvature along its mode. DFT relaxations from its two sides gave the structures before and after it. Those could stop at 0.05 eV/Å, so either may be a shelf and no true minimum.", "top_above_the_reactants_eV": {"rev-vdW-DF2": 0.33, "r²SCAN+rVV10": 0.33, "optB88-vdW": 0.5, "RPBE": 0.57, "range": "0.24 eV, 55% of their mean size (0.17 eV without RPBE)"}, "reaction_energy_eV": {"rev-vdW-DF2": -0.61, "r²SCAN+rVV10": -0.66, "optB88-vdW": -0.57, "RPBE": -0.71, "range": "0.14 eV, 22% of their mean size (0.09 eV without RPBE)", "signs": "agree"}, "rates": {"about": "By transition-state theory, at kT/h over the highest in free energy of the top and the two sides, with no tunnelling, diffusion or count of equivalent paths. Where two fragments meet, a constant is per site, and is to be multiplied by both coverages. The adsorbate's atoms vibrate harmonically on a rigid slab, with imaginary modes and those under 50 cm⁻¹ raised to that, which understates the entropy of what is loosely bound.", "°C": [200, 300, 400], "forward": {"rev-vdW-DF2_zero_point_change_to_the_top_eV": -0.19, "rev-vdW-DF2_prefactor_over_the_top_at_300_°C_per_s": "4.7e+12", "log10_rate_constant_per_s": {"rev-vdW-DF2": [11.1, 11.4, 11.7], "r²SCAN+rVV10": [11.1, 11.4, 11.7], "optB88-vdW": [9.4, 10.0, 10.4], "RPBE": [8.5, 9.3, 9.9], "range": [2.6, 2.1, 1.8], "range_without_RPBE": [1.7, 1.4, 1.3]}}, "backward": {"rev-vdW-DF2_zero_point_change_to_the_top_eV": -0.08, "rev-vdW-DF2_prefactor_over_the_top_at_300_°C_per_s": "1.9e+12", "log10_rate_constant_per_s": {"rev-vdW-DF2": [3.1, 4.7, 5.8], "r²SCAN+rVV10": [2.5, 4.2, 5.4], "optB88-vdW": [1.7, 3.5, 4.9], "RPBE": [-0.7, 1.6, 3.2], "range": [3.8, 3.1, 2.6], "range_without_RPBE": [1.4, 1.2, 0.9]}}}, "in_rev-vdW-DF2": {"apart": {"cyclo[C(CH2CH2)CH(O)CHCHCHCH]*": "C to 1 Ru (×6); O to 2 Ru", "cyclo[C(CHCH2)CH(O)CHCHCHCH]*": "C to 1 Ru (×7); O to 1 Ru", "H*": "H to 2 Ru"}, "along_the_path": {"before": {"eV_against_the_top_on_the_structures_mesh": -0.09, "parting_C4–H5_Å": 1.2, "bonded": "C to 2 Ru; C to 1 Ru (×6); H to 1 Ru; O to 1 Ru"}, "top": {"eV_against_the_top_on_the_structures_mesh": 0.0, "parting_C4–H5_Å": 1.49, "bonded": "C to 2 Ru; C to 1 Ru (×6); H to 1 Ru; O to 1 Ru"}, "after": {"eV_against_the_top_on_the_structures_mesh": -0.71, "parting_C4–H5_Å": 3.11, "bonded": "C to 2 Ru; C to 1 Ru (×6); H to 3 Ru; O to 1 Ru"}}, "at_the_top": {"bonds_to_the_slab_Å": {"C1–Ru(s)": [2.19, 2.28], "C4–Ru(s)": [2.27], "H5–Ru(s)": [1.72], "C7–Ru(s)": [2.21], "C8–Ru(s)": [2.45], "C10–Ru(s)": [2.13], "C12–Ru(s)": [2.42], "C14–Ru(s)": [2.11], "O18–Ru(s)": [2.02]}, "own_bonds_Å": {"C1–C4": 1.48, "C4–C7": 1.52, "C7–C8": 1.44, "C8–C10": 1.45, "C10–C12": 1.44, "C12–C14": 1.44, "C7–C16": 1.55, "C14–C16": 1.52, "C16–O18": 1.41}, "bader_charge_e": -1.14, "bader_charges_e": {"C1": -0.29, "C4": -0.07, "C7": -0.1, "C8": -0.12, "C10": -0.13, "C12": -0.12, "C14": -0.14, "C16": 0.55, "O18": -0.98}, "work_function_eV": {"clean": 4.87, "with_it": 4.24}, "d_band_centre_of_the_bonded_atoms_when_clean_eV": -1.41, "largest_move_of_a_slab_atom_Å": 0.14, "wavenumbers_cm-1": "866i 110 137 146 220 247 276 346 377 382 391 422 446 474 494 538 572 601 627 682 722 772 782 819 861 889 930 948 965 997 1013 1051 1086 1110 1116 1140 1211 1227 1257 1279 1298 1319 1342 1367 1402 1694 2526 2772 2934 2958 2981 3011 3044 3081", "structure_Å": "C1 0.00 0.00 1.65; H2 -0.71 0.88 1.49; H3 0.69 0.15 2.49; C4 -0.74 -1.27 1.68; H5 -0.13 -2.40 0.92; H6 -0.55 -1.83 2.61; C7 -2.21 -1.35 1.28; C8 -2.80 -2.66 1.41; H9 -2.10 -3.51 1.49; C10 -4.15 -2.90 1.85; H11 -4.37 -3.81 2.42; C12 -5.04 -1.76 1.95; H13 -6.03 -1.91 2.37; C14 -4.52 -0.42 1.84; H15 -5.09 0.36 2.37; C16 -3.02 -0.15 1.83; H17 -2.69 0.04 2.88; O18 -2.74 1.05 1.12; Ru(s) 0.88 -1.27 0.09; Ru(s) 0.62 1.48 0.02; Ru(s) -2.80 -1.66 -0.82; Ru(s) -4.86 -3.25 -0.14; Ru(s) -5.22 -0.55 -0.15; Ru(s) -3.15 1.01 -0.85"}}, "run_times": ["a search for a fragment's poses with the learned potential PET-MAD (98 atoms): 1,085 s on 16 vCPUs (AMD EPYC).", "a search for a step's saddles with the learned potential PET-MAD (98 atoms): 923 s on 16 vCPUs (AMD EPYC).", "rev-vdW-DF2 search for a saddle and its ends in our DFT code, with the learned potential PET-MAD choosing the steps (98 atoms): 543 s on 16 vCPUs (AMD EPYC).", "rev-vdW-DF2 relaxation of a slab in our DFT code (80 atoms): 45 s on 16 vCPUs (AMD EPYC).", "rev-vdW-DF2 single point on a slab in our DFT code, with a search for lower electronic states, 3 runs (80 to 98 atoms): 31 to 431 s each on 16 vCPUs (AMD EPYC).", "r²SCAN+rVV10 single point on a slab in our DFT code, with a search for lower electronic states, 2 runs (80 to 98 atoms): 170 to 719 s each on 16 vCPUs (AMD EPYC, Intel Xeon).", "optB88-vdW single point on a slab in our DFT code, with a search for lower electronic states, 2 runs (80 to 98 atoms): 45 to 107 s each on 16 vCPUs (AMD EPYC).", "RPBE single point on a slab in our DFT code, with a search for lower electronic states, 2 runs (80 to 98 atoms): 39 to 61 s each on 16 vCPUs (AMD EPYC).", "searches for saddles and their ends with a learned potential, and not DFT (98 atoms): 21 s on one shared H100.", "rev-vdW-DF2 force constants of an adsorbate by finite differences in our DFT code, 3 runs (98 atoms): 762 to 898 s each on 16 vCPUs (AMD EPYC)."]}